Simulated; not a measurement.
{"formula": "FeCrTe4", "space_group": "P2/m", "property": "altermagnetism and spin splitting", "method": {"name": "r²SCAN+rVV10", "program": "dft", "known_error": "Its classing of a given order agreed with a second analysis for all 137 antiferromagnets in our tests, so it is as sure as the calculated order and structure."}, "notes": ["These values belong to the calculated collinear order, which may well not be the real one, and another order would have others.", "The values leave out spin–orbit coupling.", "The remaining notes are on the crystal's structure and ground state.", "r²SCAN+rVV10 can give a metal moments that are too large, or that the real one lacks, and can choose the wrong order."], "values": {"is_altermagnet": false, "largest_spin_moment_within_a_sphere_μB": 3.06}, "structure": {"cell": {"a": 5.866, "b": 3.939, "c": 6.622, "beta": 90.68}, "sites": [["Fe", "1a", 0, 0, 0], ["Cr", "1f", 0, 0.5, 0.5], ["Te", "2m", 0.2562, 0, 0.6706], ["Te", "2n", 0.239, 0.5, 0.158]], "relaxed_in": "r²SCAN+rVV10", "starting_structure": "a calculated one from the Alexandria database"}, "ground_state": {"method": "r²SCAN+rVV10", "program": "dft", "energy_above_hull_meV_per_atom": 32, "magnetic_order": "antiferromagnetic"}, "notes_on_the_results": {"notes": ["In the calculated order, spins are parallel out to 3.94 Å, and opposed in all of the Cr–Cr pairs at 5.87 Å and in all of the Fe–Fe pairs at 5.87 Å. The real crystal's pattern can be another.", "It isn't an altermagnet, since a translation takes one spin's atoms to the other's, which makes the two spins' bands the same at every k-point. None of the orders that were searched is one."]}}